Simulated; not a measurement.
{"formula": "In2AlN3", "space_group": "Cmc2_1", "property": "piezoelectric response", "method": {"name": "r²SCAN, from the Berry phases and stresses of strained cells, the Born charges and the vibrations at Γ, at 0 K", "program": "dft", "known_error": "In our tests of r²SCAN on three crystals like wurtzite, d₃₃ was 2 to 20% from the measured one, and a soft crystal's coefficients, or those whose electrons' and atoms' parts largely cancel, can be much further off."}, "notes": ["The coefficients are the independent ones of one domain, in Voigt's notation, with x along a and y in the plane of a and b. e is for a held strain, and d for a free crystal.", "The remaining notes are on the crystal's structure and ground state.", "The gap in r²SCAN is typically 20 to 30% too narrow, by our tests."], "values": {"largest_longitudinal_e_C_per_m2": 1.38, "largest_longitudinal_d_pC_per_N": 7.4, "largest_shear_d_pC_per_N": 9.5, "size_of_hydrostatic_d_pC_per_N": 0.8, "largest_longitudinal_g_mV_m_per_N": 60.7, "largest_thickness_coupling_k2_percent": 6.0, "largest_shear_thickness_coupling_k2_percent": 7.0, "largest_clamped_film_e31f_C_per_m2": 1.08, "largest_harvesting_figure_GPa": 10.2, "e_C_per_m2": {"e15": 0.41, "e24": 0.39, "e31": 0.59, "e32": 0.58, "e33": -1.38}, "d_pC_per_N": {"d15": 5.9, "d24": 5.5, "d31": 3.2, "d32": 3.4, "d33": -7.4}, "elastic_constants_GPa": {"C11": 280, "C12": 122, "C13": 97.5, "C22": 273, "C23": 99.3, "C33": 275, "C44": 71.9, "C55": 69.9, "C66": 76.9}}, "structure": {"cell": {"a": 10.206, "b": 5.874, "c": 5.442}, "sites": [["In", "8b", 0.1619, 0.1736, 0], ["Al", "4a", 0, 0.341, 0.4976], ["N", "4a", 0, 0.3681, 0.1487], ["N", "8b", 0.1512, 0.1817, 0.601]], "relaxed_in": "r²SCAN", "starting_structure": "a calculated one from the Alexandria database"}, "ground_state": {"method": "r²SCAN", "program": "dft", "energy_above_hull_meV_per_atom": 12, "magnetic_order": "none"}, "notes_on_the_results": {"notes": ["The longitudinal e is largest in size along c, at −1.38 C/m². Of that, +0.69 comes from the electrons with the atoms held, and −2.07 from the atoms' shifts, to which the vibration at 482 cm⁻¹ (85% N and 11% Al, by kinetic energy) gives −1.10.", "A plate's most nearly longitudinal thickness vibration has a coupling k² of up to 6.0%, with the plate's normal along c. Along it, the static permittivity with the cell held is 12.1, and the stiffness against stretching is 275 GPa. A shear thickness vibration's k² is up to 7.0%, with the normal along (x, y, z) = (0.00, 0.56, 0.83). Its motion is along (x, y, z) = (0.00, 0.86, −0.51), with an e of 0.81 C/m² in size and a stiffness at zero field of 85.2 GPa. The static permittivity along that normal is 11.6.", "In a film that its substrate holds in the plane, the transverse coefficient e₃₁,f, which is the charge on its faces for a stretch in the plane, is up to 1.08 C/m² in size, with the film's normal along c. With that normal, e₃₁,f is +1.08 C/m² for a stretch along (x, y, z) = (0.00, 1.00, 0.00), against +1.07 for one across that. Of the +1.08, −0.62 comes from the electrons with the atoms held, and +1.70 from the atoms' shifts, to which the vibration at 482 cm⁻¹ (85% N and 11% Al, by kinetic energy) gives +1.08. The harvesting figure e₃₁,f²/ε is up to 10.2 GPa, with the normal along c, where the film's relative permittivity is 12.9.", "In size, the largest longitudinal d is 7.4 pC/N, along c. The largest voltage coefficient g of a plate with electrodes on its faces, which is d over the free crystal's permittivity, both along its normal, is 60.7 mV m/N, along c. The largest shear coefficient of any cut is 9.5 pC/N in size, with the field along (x, y, z) = (0.00, 0.53, 0.85), and the shear in a plane that contains the field. The hydrostatic coefficient, which is the polarisation that an equal pressure on all sides gives, is 0.8 pC/N in size. For a field along the polar axis, in whichever sense gives the larger result, the least of the three principal strain coefficients is −3.4 pC/N."]}, "run_times": {"this_property": ["r²SCAN DFPT Γ-point phonons, permittivity and Born charges with their ground state (12 atoms, 144 k-points, 576-point k-mesh for the density and further k-points of its own for the field's response): 8.1 min on 4 vCPUs (Intel Xeon 6975P-C).", "r²SCAN single point with Berry-phase polarisation, 7 runs (12 atoms, 6×6×6 k-mesh): 25 to 57 s each on 4 vCPUs, summing to 4.7 min.", "Together these used 51 vCPU-minutes."]}}